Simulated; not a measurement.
{"formula": "CuPS3", "space_group": "P4_2/mnm", "property": "quasiparticle band gap", "method": {"name": "G₀W₀ from r²SCAN with the DFT code's correction for the incomplete basis, without phonons or spin–orbit coupling, but for the values that name the coupling", "program": "The DFT code, with the basis correction from", "known_error": "In our tests on 40 compounds of Cu, G₀W₀ from r²SCAN with the basis correction and the self-energy's diagonal alone missed 26 measured band gaps by 0.3 eV on average (by 14% in the median) and by 0.8 at worst, and was too wide in 6 and too narrow in 20. It lay from 0.19 eV below to 0.78 eV above the 14 measured optical gaps, which excitons can lower, and differed from them by 7% in the median. Spin–orbit coupling was included in those tests."}, "notes": ["For the gap with spin–orbit coupling, each band edge is moved as the coupling moves it in r²SCAN.", "Excitons absorb light below this gap: by some tens of meV in a covalent semiconductor, by up to several tenths of an eV in an oxide, and by 1 to 4 eV where molecular ions or separate groups, such as NO₂⁻ or VO₄³⁻, hold them.", "Coordinates of k are in the reciprocal axes of the conventional cell."], "structure": {"cell": {"a": 5.318, "c": 14.903}, "sites": [["Cu", "4d", 0, 0.5, 0.25], ["P", "4e", 0, 0, 0.0957], ["S", "4f", 0.2089, 0.2089, 0], ["S", "8j", 0.2671, 0.2671, 0.3366]], "relaxed_in": "r²SCAN", "starting_structure": "a calculated one from the Materials Project"}, "values": {"band_gap_eV": 2.38, "gap_type": "indirect", "valence_top_at": "near k = (0.38, 0.38, 0)", "conduction_bottom_at": "Γ", "least_direct_gap_eV": 2.48, "least_direct_gap_at": "Γ", "numerical_error_eV": 0.25, "quasiparticle_weight_at_valence_top": 0.7, "quasiparticle_weight_at_conduction_bottom": 0.75, "gap_between_the_same_states_in_r²SCAN_eV": 1.42, "gap_between_the_same_states_with_bare_exchange_eV": 9.6, "band_gap_with_spin_orbit_eV": 2.38, "least_direct_gap_with_spin_orbit_eV": 2.45}, "measured": ["Measured: band gap 2.2 eV (298 K, UV-vis diffuse reflectance)."], "ground_state": {"method": "r²SCAN", "program": "dft", "energy_above_hull_meV_per_atom": 0, "band_gap_eV": 1.41, "magnetic_order": "none"}, "notes_on_the_results": {"notes": ["On 36 k-points, with the screening and the empty bands cut off at 100 eV, G₀W₀'s gap is an unconverged 2.12 eV between the final edge states. Extrapolating the mesh, from 16 and 36 points, changes that by 0.00 eV. The DFT code's own correction for the incomplete basis, taken from two further runs on that finer mesh, one without it and one with it and with the program's own choice of bands and screening cutoff, changes it by +0.26 eV. An edge lies between the mesh's points, where the correction is interpolated. The numerical error is about ±0.25 eV, mostly from the basis. The basis's share of that error isn't measured for this crystal, but is taken as 40% of the correction, and at least 0.25 eV.", "The compact d levels of Cu converge very slowly with the basis in GW, so where they form a band edge, the gap rests on the DFT code's correction for that basis, and may be off by a few tenths of an eV.", "Spin–orbit coupling changes r²SCAN's gap by under 0.02 eV.", "As is usual, this G₀W₀ takes only the self-energy's diagonal, and linearises the quasiparticle equation. The weights Z are from the runs without the basis correction.", "The DFT code gives the quasiparticle levels and their correction for the basis, and our own scripts extrapolate them in k-points and interpolate them onto a denser mesh of k-points."]}, "run_times": {"this_property": ["G₀W₀@r²SCAN quasiparticle energies with their ground state, 2 runs (20 atoms, 1,041 bands, 100 eV screening cutoff): 32 s (16 k-points) and 88 s (36 k-points) on 16 vCPUs (AMD EPYC).", "r²SCAN single point with band energies (20 atoms, 32 k-points, bands at 7 k-points): 12 s on 4 vCPUs (AMD EPYC).", "G₀W₀@r²SCAN quasiparticle energies without the basis correction, with their ground state (20 atoms, 36 k-points, 1,041 bands, 100 eV screening cutoff): 2.7 min on 4 vCPUs (Intel Xeon).", "G₀W₀@r²SCAN quasiparticle energies with the basis correction, with their ground state (20 atoms, 36 k-points, 600 bands, 100 eV screening cutoff): 2.6 min on 4 vCPUs (Intel Xeon).", "r²SCAN+SOC single point with band energies (20 atoms, 32 k-points, with a search for the band edges over many further k-points): 15 s on 16 vCPUs (AMD EPYC).", "Together these used 58 vCPU-minutes."]}}